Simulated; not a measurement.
{"formula": "HfRu", "space_group": "Pm-3m", "property": "relaxed structure and ground state", "method": {"name": "rVV10", "program": "VASP 6.6.1", "in_general": "The crystal is relaxed with density functional theory in VASP, a plane-wave PAW code, using rVV10, a nonlocal van der Waals functional, with spin. DFT starts from a learned potential's guess (PET-MAD or PET-OMat) where that lies near the starting structure, and from the starting structure too where the guess goes far. A few collinear magnetic orders are tried wherever a moment survives, and the relaxation keeps the starting symmetry unless such an order lowers it. All this is at 0 K, for perfectly ordered crystals, without zero-point energy, spin–orbit coupling or a Hubbard U. VASP gives the energies, forces and stresses, and our own optimiser moves the atoms and the cell, with the stress corrected for the finite cutoff."}, "structure": {"cell": {"a": 3.266}, "sites": [["Hf", "1a", 0, 0, 0], ["Ru", "1b", 0.5, 0.5, 0.5]], "relaxed_in": "rVV10", "starting_structure": "a measured one from the Crystallography Open Database", "before_relaxation": {"space_group": "Pm-3m", "cell": {"a": 3.233}, "sites": [["Hf", "1a", 0, 0, 0], ["Ru", "1b", 0.5, 0.5, 0.5]]}}, "values": {"volume_Å3_per_atom": 17.42, "density_g_per_cm3": 13.32, "formation_energy_eV_per_atom": -0.786, "band_gap_eV": 0.0, "magnetic_order": "none"}, "measured": ["Measured at an unlisted temperature: a = 3.233 Å (Moscow university chemistry bulletin 27, 96, 1972; COD 1538250). The relaxed volume is 3.1% larger."], "notes_on_the_results": {"notes": ["Relaxed HfRu: space group Pm-3m, 2 atoms in the primitive cell, 17.42 Å³ per atom, 13.32 g/cm³", "Neighbours: Hf has 8 Ru at 2.83 Å and 6 Hf at 3.27 Å. Ru has 8 Hf at 2.83 Å and 6 Ru at 3.27 Å.", "Formation energy: −0.786 eV per atom, from hcp Hf (space group P6_3/mmc) and hcp Ru (space group P6_3/mmc).", "Magnetism: no moments. No lower state came from starting with parallel spins.", "Band gap (rVV10): none, so it is a metal. Its electrons could fill whole bands, but these overlap the next by at least 1.59 eV. The density of states at the Fermi level, averaged over about 0.1 eV, is 0.20 per eV per atom."]}, "run_times": {"this_calculation": ["VASP, rVV10 single point, 3 runs (2 atoms, light settings): from 11 s (1,024 k-points) to 31 s (128 k-points, spin-polarised) on 16 vCPUs, summing to 65 s.", "The learned potential PET-OMat, finite-difference Hessian to precondition DFT's relaxation, 2 runs (2 atoms): 10 to 12 s each on 4 vCPUs (Intel Xeon).", "VASP, rVV10 relaxation, 2 runs (2 atoms): 22 s (1,372 k-points, 2 steps) and 66 s (3,456 k-points, 3 steps) on 16 vCPUs (AMD EPYC).", "VASP, rVV10 single point with band energies (2 atoms, 1,372 k-points, bands at 140 k-points): 20 s on 16 vCPUs (Intel Xeon).", "Together these used 48 vCPU-minutes."]}}